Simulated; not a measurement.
{"formula": "K2CoNpO6", "space_group": "I4/mmm", "property": "electric field gradients and quadrupole couplings", "method": {"name": "r²SCAN+U (U = 2.3 eV on Co and 1 eV on Np)", "program": "dft", "known_error": "In our tests on 74 crystals, none a known magnet or with a U, 83 quadrupole couplings lay typically 10% from the measured ones, but small ones can be far off, and in four salts with nearly degenerate d orbitals Fe's Mössbauer splittings were mostly 1.6 to 3 times too large."}, "notes": ["The gradients are for atoms at rest. Vzz is the tensor's principal value of largest size. A coupling is the size of eQVzz/h, for the isotope's tabulated quadrupole moment Q (Stone, IAEA, INDC(NDS)-0833, 2021). A site's number counts its element's sites in the structure's order.", "Spin–orbit coupling is left out, which can move the gradients at and beside Np. In our tests it moved some heavy elements' by next to nothing, and Bi's in Bi₂Se₃ by over half.", "The remaining notes are on the crystal's structure and ground state.", "The ground state's moments on neptunium are the spins alone, without the orbital moments that spin–orbit coupling brings. The real moments on neptunium, and their order, may be quite different, or they may vanish.", "In our tests on oxides, the gap in r²SCAN with a U missed measured ones by 0.5 eV on average, and was about as often too wide as too narrow.", "r²SCAN+U can choose the wrong magnetic order, or give one to a crystal that really has none."], "caution": "The crystal's structure or ground state is in some doubt; see the notes after the results.", "structure": {"cell": {"a": 5.584, "c": 9.385}, "sites": [["K", "4d", 0, 0.5, 0.25], ["Co", "2a", 0, 0, 0], ["Np", "2b", 0, 0, 0.5], ["O", "4e", 0, 0, 0.303], ["O", "8h", 0.2251, 0.2251, 0]], "relaxed_in": "r²SCAN+U (U = 2.3 eV on Co and 1 eV on Np)", "starting_structure": "a calculated one from the Alexandria database"}, "values": {"sites": {"K": {"Vzz_1e21_V_per_m2": 0.139, "asymmetry": 0.17, "isotope": "39K", "quadrupole_coupling_size_MHz": 0.203, "highest_NQR_line_MHz": 0.102}, "Co": {"Vzz_1e21_V_per_m2": -4.23, "asymmetry": 0.29, "Vzz_axis": "along c", "isotope": "59Co", "quadrupole_coupling_size_MHz": 42.9, "highest_NQR_line_MHz": 9.12}, "Np": {"Vzz_1e21_V_per_m2": null}, "O1": {"Vzz_1e21_V_per_m2": 3.71, "asymmetry": 0.03, "isotope": "17O", "quadrupole_coupling_size_MHz": 2.3, "highest_NQR_line_MHz": 0.69}, "O2": {"Vzz_1e21_V_per_m2": 8.06, "asymmetry": 0.35, "isotope": "17O", "quadrupole_coupling_size_MHz": 4.99, "highest_NQR_line_MHz": 1.46}}}, "ground_state": {"method": "r²SCAN+U", "program": "dft", "energy_above_hull_meV_per_atom": 117, "magnetic_order": "antiferromagnetic"}, "notes_on_the_results": {"notes": ["In 10²¹ V/m², Vzz comes out as +75.6 (asymmetry 0.00) at Np. That isn't given as a value, since the f shell may be partly filled, and this calculation can't be relied on for which of its orbitals are filled.", "By Löwdin's projections, Co's d orbitals hold 6.96 electrons, and dxy + dx²−y² − (dxz + dyz)/2 − dz² is −0.76, with z along the axis of Vzz. These counts move charge from anions to cations, so they compare only between sites with like neighbours, and to about 0.03 electron. A positive imbalance makes Vzz more positive, but uneven p orbitals, which aren't counted, often outweigh it.", "The gradients are those of the magnetic state, whose order, uneven filling of the orbitals or slight distortion can give a site a gradient or an asymmetry that the structure's symmetry forbids. Where it makes a site's atoms differ, the largest is given. Vzz runs from +7.63 to +8.06 at O2. An NQR line leaves out the hyperfine field of that order, which would split it.", "The remaining notes are on the crystal's structure and ground state.", "The electrons with a U may settle in several states, and this is the lowest that a search found in this cell."]}, "run_times": {"this_property": ["r²SCAN+U single point with electric field gradients (20 atoms, 128 k-points, spin-polarised): 41 s on 16 vCPUs (Intel Xeon).", "r²SCAN+U single point (20 atoms, 128 k-points, spin-polarised): 45 s on 16 vCPUs (Intel Xeon).", "Together these used 23 vCPU-minutes."]}}